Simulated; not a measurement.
{"formula": "ThFe2Al10", "space_group": "Cmcm", "property": "altermagnetism and spin splitting", "method": {"name": "r²SCAN", "program": "The DFT code and BoltzTraP2 26.3.1", "known_error": "Its classing of a given order agreed with a second analysis for all 137 antiferromagnets in our tests, and r²SCAN overstated the largest splitting by 40% in the one metal that we set against photoemission (Yang et al., arXiv:2405.12575)."}, "notes": ["A mean splitting is over a k-mesh with points where symmetry allows no splitting, which in our tests made it typically 5% too low, and can hide most of a small one.", "The remaining notes are on the crystal's structure and ground state.", "r²SCAN can give a metal moments that are too large, or that the real one lacks, and can choose the wrong order."], "caution": "Some of these results are doubtful; see the notes after them.", "structure": {"cell": {"a": 8.911, "b": 10.208, "c": 8.983}, "sites": [["Th", "4c", 0, 0.125, 0.25], ["Fe", "8d", 0.25, 0.25, 0], ["Al", "8e", 0.2283, 0, 0], ["Al", "8f", 0, 0.162, 0.5996], ["Al", "8f", 0, 0.3771, 0.0506], ["Al", "8g", 0.1484, 0.6291, 0.25], ["Al", "8g", 0.2303, 0.3628, 0.25]], "relaxed_in": "r²SCAN", "starting_structure": "a calculated one from the Materials Project"}, "values": {"is_altermagnet": true, "largest_spin_moment_within_a_sphere_μB": 1.03, "wave_type": "d", "mean_splitting_in_the_top_1_eV_of_filled_states_eV": 0.031, "mean_splitting_in_the_bottom_1_eV_of_empty_states_eV": 0.039, "largest_splitting_in_those_filled_states_eV": 0.243, "largest_spin_polarisation_of_a_current_percent": null, "is_clearly_below_other_sorts_of_order": false, "best_other_order_less_best_altermagnet_meV_per_magnetic_atom": -5.2}, "ground_state": {"method": "r²SCAN", "program": "dft", "energy_above_hull_meV_per_atom": 0, "magnetic_order": "antiferromagnetic"}, "notes_on_the_results": {"notes": ["In the calculated order, spins are opposed in all of the Fe–Fe pairs at 4.46 Å and in all at 4.49 Å. The real crystal's pattern can be another.", "It is an altermagnet, of d-wave type. No translation or inversion takes one spin's atoms to the other's, but a twofold rotation does. So the two spins' bands are split, with a sign that changes across two surfaces through Γ. Of the orders that were searched, the best that isn't an altermagnet lies 9.6 meV per Fe higher. An order that alternates from cell to cell is no altermagnet. For each of the 5 distinct ways to double the cell, the one that is most like this order was also run, with no atom moved from this order's own relaxed structure. The lowest of those, which alternates across the (010) planes, lies 5.2 meV per Fe lower. The energy that is given for the best other order counts the lowest of the doubled cells too.", "The splittings leave out spin–orbit coupling, and are between each band and the same band of the other spin at its k-point. The largest splitting found in the top 1 eV of the filled states is 0.24 eV, between −0.10 and +0.14 eV from the Fermi level, at a point near k = (0.63, 0, 0.38). Bands are paired in order of energy, which understates a splitting where they cross. By BoltzTraP2, at 300 K and with one relaxation time for both spins, a current is polarised by 0% at most, which is less than the k-mesh resolves. Here k is in the reciprocal axes of the conventional cell."]}, "run_times": {"this_property": ["BoltzTraP2, band interpolation and Boltzmann transport for one spin (26 atoms, 9 bands, 150 irreducible k-points): 2 s on 16 vCPUs (Intel Xeon).", "r²SCAN single point, 7 runs (spin-polarised): from 51 s (26 atoms, 192 k-points) to 4.7 min (52 atoms, 96 k-points) on 16 vCPUs (AMD EPYC), summing to 16 min.", "Together these used 4.2 vCPU-hours."]}}